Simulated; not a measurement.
{"formula": "SrCaTe2", "space_group": "R-3m", "property": "relaxed structure and formation energy", "method": {"name": "r²SCAN+rVV10", "program": "dft", "known_error": "On compounds with a large volume per atom in our tests, it missed measured formation enthalpies by 0.06 eV per atom and volumes by 1.7% on average. Its competing phases and elements may have used any of our builds. Put on one zero, their energies agreed within 0.13 meV per atom in nine of ten, but about one magnetic run in fifty ended in another state."}, "notes": ["A learned potential took the relaxation's first steps, and DFT finished it. No distortion of lower symmetry was looked for, except any that an order of spins or orbitals brings, so the crystal may be unstable against one.", "The values with spin–orbit coupling rest on a further run, with no atom moved. All the others leave it out.", "The hull is built from a list of measured and predicted phases of these elements, in the same method. Most of those were relaxed by a learned potential and then loosely by DFT, which in a few left the potential's cell as it was.", "The formation energy is relative to fcc Sr (ferromagnetic in r²SCAN+rVV10, unlike the real metal; the moments lower that metal by about 8 meV per Sr atom), fcc Ca and trigonal Te.", "Our list of phases has no other structure of this formula, so none was compared.", "The gap in r²SCAN+rVV10 is typically 20 to 30% too narrow, by our tests.", "With spin–orbit coupling a gap in r²SCAN+rVV10 is usually too narrow, so it needn't be nearer the real one than the gap without."], "structure": {"cell": {"a": 4.599, "c": 22.555}, "sites": [["Sr", "3a", 0, 0, 0], ["Ca", "3b", 0, 0, 0.5], ["Te", "6c", 0, 0, 0.2458]], "relaxed_in": "r²SCAN+rVV10", "before_relaxation": {"source": "a calculated one from the Alexandria database", "space_group": "R-3m", "cell": {"a": 4.638, "c": 22.727}, "sites": [["Sr", "3a", 0, 0, 0], ["Ca", "3b", 0, 0, 0.5], ["Te", "6c", 0, 0, 0.2457]]}}, "values": {"formation_energy_eV_per_atom": -1.977, "energy_above_hull_meV_per_atom": 6, "cohesive_energy_eV_per_atom": 4.27, "band_gap_eV": 1.96, "gap_is_direct": false, "least_direct_gap_eV": 2.9, "density_g_per_cm3": 4.62, "volume_Å3_per_atom": 34.43, "magnetic_order": "none", "formation_energy_with_spin_orbit_eV_per_atom": -1.968, "band_gap_with_spin_orbit_eV": 1.69, "least_direct_gap_with_spin_orbit_eV": 2.68, "dimensions_of_bonding": 3, "is_polar": false, "nearest_neighbours_Å": {"Ca–Te": 3.2, "Sr–Te": 3.31}, "neighbours": {"Sr": "6 Te at 3.31 Å [SrTe₆ octahedron]", "Ca": "6 Te at 3.20 Å [CaTe₆ octahedron]", "Te": "3 Ca at 3.20 Å and 3 Sr at 3.31 Å"}, "lowest_mixture_of_other_formulas": [{"formula": "CaTe", "space_group": "Fm-3m", "share_of_atoms": 0.5, "formation_energy_eV_per_atom": -1.927, "structure_is_from": "the Materials Project"}, {"formula": "SrTe", "space_group": "Fm-3m", "share_of_atoms": 0.5, "formation_energy_eV_per_atom": -2.04, "structure_is_from": "the Materials Project"}], "energy_above_that_mixture_meV_per_atom": 6}, "notes_on_the_results": {"notes": ["Through its 6 Te, Sr shares edges with 6 Sr and 6 Ca, and corners with 6 Ca. Through its 6 Te, Ca shares edges with 6 Sr and 6 Ca, and corners with 6 Sr.", "The relaxed crystal is itself among the listed phases, one from Alexandria.", "No moments survive from a start with parallel spins.", "The band gap is indirect, from Γ to the zone-boundary point k = (0, 0.5, 1). The least direct gap lies at the zone-boundary point k = (0, 0.5, 1). Here k is in the reciprocal axes of the conventional cell."]}, "run_times": {"relaxation_and_ground_state": ["The learned potential PET-MAD, first guess at the structure, which DFT may not use (4 atoms): 11 s on 4 vCPUs (AMD EPYC).", "r²SCAN+rVV10 single point, 3 runs (4 atoms): from 6 s (49 k-points) to 10 s (256 k-points) on 4 vCPUs (AMD EPYC), summing to 24 s.", "r²SCAN+rVV10 relaxation (4 atoms, 64 k-points, 5 steps): 8 s on 4 vCPUs (AMD EPYC).", "r²SCAN+rVV10 single point with band energies, 2 runs (4 atoms, 64 k-points): 7 s (bands at 10 k-points) and 9 s (bands at 48 k-points) on 4 vCPUs (AMD EPYC).", "r²SCAN+rVV10+SOC single point with band energies (4 atoms, 49 k-points, bands at 10 k-points): 11 s on 4 vCPUs (AMD EPYC).", "r²SCAN+rVV10+SOC single point with band energies (4 atoms, 49 k-points, with a search for the band edges over many further k-points): 7 s on 16 vCPUs (AMD EPYC).", "Together these used 6.5 vCPU-minutes."]}}